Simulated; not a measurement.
{"reaction": "Ga(tBu)3 → GaH(tBu)2 + Me2C=CH2", "what": "β-Hydride elimination from tBu in tris(tert-butyl)gallium, in the gas", "ligands": {"tBu": "tert-butyl"}, "about": "Each species is calculated as one uncharged molecule in vacuum, in its lowest form found, whatever its form in a real solid, liquid or vapour. Molecules are chosen to fill series, and some have never been made.", "series": ["β-Hydride elimination from tBu in M(tBu)3, in the gas", "β-Hydride elimination from X in GaX3, in the gas", "β-Hydride elimination from tBu in Ga(tBu)Z2, in the gas"], "method": {"program": "The DFT code, in Gaussian basis sets, with all electrons and scalar relativity (X2C).", "structures": "Shapes, conformers and spins were searched with the learned potential OrbMol-v2. The lowest few of each spin were then relaxed in PBE0-D3(BJ), which also gave the harmonic vibrations. That used x2c-TZVPPall on C and H, and the energies' basis on other atoms.", "energies": "Single points on those structures, each with a search for lower electronic states, in x2c-TZVPPall (quadruple zeta from K on) with added diffuse functions, and with no counterpoise correction. Open shells are unrestricted, and so is a singlet where that lowers it. Each species has the spin that is lowest in ωB97M-V, which is the main method. ωB97M(2) is a double hybrid.", "CCSD(T)": "On restricted Hartree–Fock orbitals, in x2c-TZVPPall, plus MP2's change on going to x2c-QZVPPall with added diffuse functions. Hf to Hg instead have cc-pwCVTZ-PP and cc-pwCVQZ-PP, with core potentials. The valence is correlated, with any shells just under it, and the rest is frozen. It isn't extrapolated to a complete basis.", "thermal_terms": "An ideal gas at 1 bar, of rigid rotors with PBE0-D3(BJ)'s unscaled harmonic vibrations. The entropy of modes under about 100 cm⁻¹ is damped by Grimme's formula. Only one conformer counts, so entropies and free energies of floppy molecules are rough. All the methods share these terms, and the spin–orbit shift.", "charges_and_bond_orders": "Intrinsic charges and spin populations come from the DFT code's own form of intrinsic atomic orbitals, and bond orders are Wiberg–Mayer indices in similar orbitals.", "spin_orbit_coupling": "Only degenerate radicals' first-order lowering is counted, from their PBE0 orbitals, or for a free atom from the DFT code's built-in PBE atom."}, "check_against_measurements": "This kind of step is unchecked, as the check had no such case. On 16 measured enthalpies of reductive elimination (of H2, CH4, SiH4 or a halogen, mostly from groups 13 and 14), ωB97M-V is off by a mean of 11 kJ/mol (3.7%), and passes the marks that were set beforehand.", "check_of_the_search": "Of 139 random reactions that were searched again, with 2.5 times the effort and other random starts, 0 of 263 species and 2 of 32 saddles came out over 4 kJ/mol lower. The largest fall in a barrier was 41 kJ/mol (13%). The reaction enthalpies moved by a mean of 0.1 kJ/mol (0.04%). That leaves out 1 whose repeat hadn't ended.", "products_less_reactants": {"enthalpy_at_298_K_kJ_per_mol": {"ωB97M-V": 74.1, "PBE0-D3(BJ)": 81.4, "r²SCAN-D4": 72.0, "ωB97M(2)": 77.1, "CCSD(T)": 78.0}, "agreement": "The 5 values agree on its sign. They span 9 kJ/mol, or 13% of ωB97M-V's.", "its_parts_kJ_per_mol": {"ωB97M-V electronic energy": 91.1, "spin–orbit shift": 0.0, "PBE0-D3(BJ) zero-point energy": -19.0, "heating to 298 K": 1.9}, "PBE0-D3(BJ)_entropy_at_298_K_J_per_mol_K": 202, "ωB97M-V_Gibbs_energy_at_1_bar_kJ_per_mol": {"298 K": 14, "500 K": -28, "700 K": -69}, "D3(BJ)_dispersion's_part_of_PBE0's_value_kJ_per_mol": 25.2}, "barrier": {"path": "One step, in the reactant's spin, in which a hydrogen moves from the ligand's β carbon to the centre, through a four-membered ring. No other mechanism was searched, and one may be faster.", "search": "It's the lowest found in 32 tries with the learned potential OrbMol-v2, refined in PBE0-D3(BJ). Only the potential's own saddle, which lies close by, was followed downhill to both sides.", "check_against_measurements": "A check on 9 measured activation energies (of β-hydride elimination from alkyls of B, Al and Ga, and of the decay of SiH4, Si2H6 and GeH4) missed its marks, as only 5 gave a saddle in PBE0. With ωB97M-V added for such saddles, 9 of the same cases give one, and ωB97M-V is off by a mean of 10 kJ/mol (6.3%), and most on Si2H6, whose saddle lies under its products. Its changes between like molecules are 83% off, and too few are clear for a verdict.", "from_the_separate_reactants_to_the_saddle_without_tunnelling": {"enthalpy_at_298_K_kJ_per_mol": {"ωB97M-V": 145.7, "PBE0-D3(BJ)": 138.4, "r²SCAN-D4": 125.5, "ωB97M(2)": 146.2, "CCSD(T)": 143.9}, "agreement": "The 5 values agree on its sign. They span 21 kJ/mol, or 14% of ωB97M-V's.", "its_parts_kJ_per_mol": {"ωB97M-V electronic energy": 158.0, "spin–orbit shift": 0.0, "PBE0-D3(BJ) zero-point energy": -10.8, "heating to 298 K": -1.4}, "PBE0-D3(BJ)_entropy_at_298_K_J_per_mol_K": 3, "ωB97M-V_Gibbs_energy_at_1_bar_kJ_per_mol": {"298 K": 145, "500 K": 144, "700 K": 144}, "D3(BJ)_dispersion's_part_of_PBE0's_value_kJ_per_mol": -2.1}, "saddle_in_PBE0-D3(BJ)": {"imaginary_wavenumber_cm⁻¹": 793, "breaking": [{"bond": "C–H", "length_Å": 1.683, "order": 0.3}, {"bond": "Ga–C", "length_Å": 2.215, "order": 0.49}], "forming": [{"bond": "Ga–H", "length_Å": 1.673, "order": 0.56}], "moving_hydrogen's_intrinsic_charge_e": -0.07, "centre's_intrinsic_charge_e": 0.54, "atoms_Å": "Ga 0.000 0.000 0.000; C 1.289 -1.369 2.251; C 1.079 0.035 1.702; C 0.270 0.826 2.728; C 2.421 0.733 1.518; H 1.827 -1.321 3.208; H 0.339 -1.877 2.433; H 1.881 -2.002 1.587; H 0.133 1.868 2.428; H -0.717 0.392 2.903; H 0.802 0.836 3.690; H 2.303 1.747 1.127; H 2.935 0.818 2.486; H 3.086 0.192 0.845; C 0.058 -1.994 -1.110; C 1.046 -1.116 -1.602; C 2.492 -1.385 -1.264; C 0.863 -0.529 -2.980; H -0.942 -1.379 0.095; H 0.336 -2.796 -0.434; H -0.831 -2.186 -1.698; H 2.916 -2.094 -1.987; H 3.096 -0.478 -1.320; H 2.623 -1.811 -0.271; H -0.176 -0.556 -3.304; H 1.447 -1.112 -3.704; H 1.213 0.503 -3.052; C -0.362 2.717 -0.914; C -1.200 1.463 -0.685; C -1.951 1.111 -1.959; C -2.235 1.742 0.405; H -1.004 3.556 -1.217; H 0.167 3.028 -0.009; H 0.382 2.574 -1.701; H -2.703 1.885 -2.168; H -1.296 1.063 -2.827; H -2.483 0.160 -1.875; H -1.782 2.036 1.352; H -2.865 0.870 0.593; H -2.892 2.563 0.088"}}, "rates": {"method": "Transition-state theory for this one path, with no tunnelling or recrossing. It's capped where the step or its reverse would outrun the collisions of hard spheres 5 Å across. It's the forward rate alone, in the high-pressure limit, so a small molecule at a reactor's pressure can be far slower, and a surface far faster. The rates aren't checked against measurements, and an error of 10 kJ/mol changes one 8-fold at 300 °C. The methods share their entropies, whose error can be tenfold too, and isn't in the spread.", "200 °C": {"log10_of_the_rate_per_s": {"ωB97M-V": -2.9, "PBE0-D3(BJ)": -2.1, "r²SCAN-D4": -0.7, "ωB97M(2)": -3.0, "CCSD(T)": -2.7}, "spread_across_methods_in_powers_of_ten": 2.3, "in_ωB97M-V": {"set_by": "the saddle", "ΔH_kJ_per_mol": 145, "log10_of_the_prefactor_of_exp(−ΔH/RT)_per_s": 13.1}}, "300 °C": {"log10_of_the_rate_per_s": {"ωB97M-V": 0.0, "PBE0-D3(BJ)": 0.6, "r²SCAN-D4": 1.8, "ωB97M(2)": -0.1, "CCSD(T)": 0.1}, "spread_across_methods_in_powers_of_ten": 1.9, "in_ωB97M-V": {"set_by": "the saddle", "ΔH_kJ_per_mol": 145, "log10_of_the_prefactor_of_exp(−ΔH/RT)_per_s": 13.1}}, "400 °C": {"log10_of_the_rate_per_s": {"ωB97M-V": 2.0, "PBE0-D3(BJ)": 2.6, "r²SCAN-D4": 3.6, "ωB97M(2)": 2.0, "CCSD(T)": 2.1}, "spread_across_methods_in_powers_of_ten": 1.6, "in_ωB97M-V": {"set_by": "the saddle", "ΔH_kJ_per_mol": 144, "log10_of_the_prefactor_of_exp(−ΔH/RT)_per_s": 13.2}}}, "species": [{"species": "Ga(tBu)3", "name": "tris(tert-butyl)gallium", "formula": "C12H27Ga", "spin": "singlet", "starts_relaxed": {"by the learned potential": 32, "by DFT, until clearly higher": 2}, "in_PBE0-D3(BJ)": {"bonds_to_the_centre": [{"ligand": "tBu", "count": 3, "distances_Å": {"Ga–C": 2.016}, "bond_order": 0.81, "relaxed_force_constant_N_per_m": 185, "ligand's_intrinsic_charge_e": -0.25}], "angles_degrees": {"C–Ga–C": [120]}, "centre's_charge_e": {"intrinsic": 0.76, "Bader": 1.24}, "dipole_moment_D": 0.1, "highest_filled_level_eV": -6.3, "orbital_gap_eV": 5.49, "zero_point_energy_kJ_per_mol": 951.9, "entropy_at_298_K_J_per_mol_K": 569, "strongest_harmonic_infrared_bands_[cm⁻¹,km/mol]": [[2995, 606], [3069, 145], [3079, 127], [3102, 68], [3117, 74]], "atoms_Å": "Ga 0.000 0.000 0.000; C 0.503 -1.222 2.508; C 0.901 0.075 1.802; C 0.462 1.251 2.665; C 2.419 0.127 1.663; H 0.977 -1.274 3.498; H -0.578 -1.290 2.669; H 0.814 -2.112 1.956; H 0.759 2.210 2.235; H -0.618 1.277 2.823; H 0.932 1.182 3.656; H 2.754 1.038 1.157; H 2.887 0.124 2.658; H 2.819 -0.725 1.114; C -0.596 -2.459 -1.276; C 0.531 -1.425 -1.323; C 1.842 -2.122 -0.985; C 0.639 -0.862 -2.736; H -1.567 -2.032 -1.538; H -0.690 -2.923 -0.290; H -0.396 -3.269 -1.992; H 2.027 -2.935 -1.701; H 2.695 -1.442 -1.044; H 1.838 -2.566 0.012; H -0.291 -0.409 -3.079; H 0.889 -1.668 -3.441; H 1.429 -0.111 -2.819; C -1.399 2.582 -0.014; C -1.646 1.112 -0.340; C -2.170 1.021 -1.767; C -2.713 0.557 0.606; H -2.321 3.159 -0.166; H -1.087 2.734 1.019; H -0.636 3.022 -0.663; H -3.107 1.588 -1.857; H -1.469 1.445 -2.490; H -2.385 -0.005 -2.072; H -2.414 0.617 1.655; H -2.955 -0.488 0.387; H -3.645 1.129 0.503"}}, {"species": "GaH(tBu)2", "name": "bis(tert-butyl)hydridogallium", "formula": "C8H19Ga", "spin": "singlet", "starts_relaxed": {"by the learned potential": 32, "by DFT, until clearly higher": 3}, "in_PBE0-D3(BJ)": {"bonds_to_the_centre": [{"ligand": "H", "count": 1, "distances_Å": {"Ga–H": 1.574}, "bond_order": 0.92, "relaxed_force_constant_N_per_m": 206, "ligand's_intrinsic_charge_e": -0.16}, {"ligand": "tBu", "count": 2, "distances_Å": {"Ga–C": 1.995}, "bond_order": 0.82, "relaxed_force_constant_N_per_m": 201, "ligand's_intrinsic_charge_e": -0.25}], "angles_degrees": {"C–Ga–C": [124], "C–Ga–H": [117, 119]}, "centre's_charge_e": {"intrinsic": 0.67, "Bader": 1.22}, "dipole_moment_D": 0.61, "highest_filled_level_eV": -6.43, "orbital_gap_eV": 5.35, "zero_point_energy_kJ_per_mol": 649.6, "entropy_at_298_K_J_per_mol_K": 481, "strongest_harmonic_infrared_bands_[cm⁻¹,km/mol]": [[628, 176], [1890, 269], [2998, 351], [3076, 99], [3107, 127]], "atoms_Å": "Ga 0.000 0.000 0.000; H -1.020 -1.186 -0.176; C -0.428 2.307 1.647; C 0.135 0.894 1.778; C 1.594 0.970 2.218; C -0.670 0.122 2.815; H -0.378 2.826 2.614; H 0.131 2.910 0.927; H -1.479 2.308 1.341; H 1.671 1.476 3.190; H 2.211 1.530 1.511; H 2.041 -0.021 2.338; H -0.618 0.622 3.792; H -1.725 0.047 2.540; H -0.295 -0.896 2.949; C 1.518 1.942 -1.602; C 1.134 0.468 -1.572; C 0.411 0.100 -2.861; C 2.397 -0.384 -1.441; H 0.646 2.592 -1.705; H 2.176 2.146 -2.458; H 2.056 2.248 -0.702; H -0.493 0.697 -3.008; H 1.061 0.276 -3.728; H 0.116 -0.952 -2.877; H 3.059 -0.213 -2.301; H 2.174 -1.455 -1.420; H 2.970 -0.141 -0.541"}}, {"species": "Me2C=CH2", "name": "isobutene", "formula": "C4H8", "smiles": "C=C(C)C", "spin": "singlet"}], "run_times": ["search over shapes, conformers and spins, with the learned potential OrbMol-v2, 3 runs (12 to 40 atoms): 18 to 308 s each on 4 vCPUs (AMD EPYC, Intel Xeon).", "PBE0-D3(BJ) relaxations and vibrations, in the DFT code, 2 runs (28 to 40 atoms): 318 to 389 s each on 16 vCPUs (AMD EPYC).", "single points in four functionals, with PBE0's charges and bond orders, in the DFT code, 3 runs (28 to 40 atoms): 121 to 301 s each on 16 vCPUs (AMD EPYC).", "PBE0-D3(BJ) relaxations and vibrations, in the DFT code (12 atoms): 16 s on 4 vCPUs (AMD EPYC).", "single points in four functionals, with PBE0's charges and bond orders, in the DFT code (12 atoms): 53 s on 4 vCPUs (AMD EPYC).", "CCSD(T) in a triple-zeta basis, and MP2 in a quadruple-zeta one, in the DFT code, 3 runs (28 to 40 atoms): 30 to 92 s each on one H200.", "CCSD(T) in a triple-zeta basis, and MP2 in a quadruple-zeta one, in the DFT code (12 atoms): 16 s on 8 vCPUs (AMD EPYC).", "search for the saddle point, with the learned potential OrbMol-v2 (40 atoms): 1,994 s on 4 vCPUs (AMD EPYC).", "PBE0-D3(BJ) saddle search and vibrations, in the DFT code (40 atoms): 304 s on 16 vCPUs (AMD EPYC)."]}